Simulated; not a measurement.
{"formula": "La7Br12Cl", "space_group": "R-3", "property": "relaxed structure and formation energy", "method": {"name": "r²SCAN+rVV10", "program": "dft"}, "notes": ["The hull is built from a list of measured and predicted phases of these elements, in the same method. Most of those were relaxed by a learned potential and then loosely by DFT, which in a few left the potential's cell as it was.", "A label such as La1 counts that element's sites, in the structure's order.", "The formation energy is relative to double hcp La, solid Br₂ and Cl₂ molecules.", "Our list of phases has no other structure of this formula, so none was compared."], "caution": "Some of these results are doubtful; see the notes after them.", "structure": {"cell": {"a": 14.992, "c": 10.11}, "sites": [["La", "3a", 0, 0, 0], ["La", "18f", 0.0447, 0.1635, 0.3341], ["Br", "18f", 0.0236, 0.589, 0.1644], ["Br", "18f", 0.053, 0.1951, 0.8474], ["Cl", "3b", 0, 0, 0.5]], "relaxed_in": "r²SCAN+rVV10", "before_relaxation": {"source": "a calculated one from the Open Quantum Materials Database", "space_group": "R-3", "cell": {"a": 15.262, "c": 10.219}, "sites": [["La", "3a", 0, 0, 0], ["La", "18f", 0.0431, 0.1622, 0.3373], ["Br", "18f", 0.0247, 0.5858, 0.1617], ["Br", "18f", 0.0503, 0.1891, 0.8433], ["Cl", "3b", 0, 0, 0.5]]}}, "values": {"formation_energy_eV_per_atom": -2.032, "energy_above_hull_meV_per_atom": 35, "cohesive_energy_eV_per_atom": 4.47, "band_gap_eV": 0.17, "gap_is_direct": false, "least_direct_gap_eV": 0.2, "density_g_per_cm3": 4.98, "volume_Å3_per_atom": 32.8, "magnetic_order": "none", "dimensions_of_bonding": 3, "is_polar": false, "nearest_neighbours_Å": {"La–Cl": 2.76, "La–Br": 3.03}, "neighbours": {"La1": "6 Br at 3.04 Å and 6 La at 4.03 Å [LaBr₆ octahedron, angles 83 to 97°]", "La2": "1 Cl at 2.76 Å, 5 Br at 3.03 to 3.08 Å and 5 La (2 at 3.80, 2 at 4.01 and 1 at 4.03 Å) [LaClBr₅ octahedron, angles 84 to 98°]", "Br1": "3 La (1 at 3.03, 1 at 3.04 and 1 at 3.08 Å)", "Br2": "3 La (1 at 3.04 and 2 at 3.05 Å)", "Cl": "6 La at 2.76 Å"}, "lowest_mixture_of_other_formulas": [{"formula": "La2Br5", "space_group": "P2_1/m", "share_of_atoms": 0.622, "formation_energy_eV_per_atom": -2.213, "structure_is_from": "the Materials Project"}, {"formula": "LaBr", "space_group": "P6_3/mmc", "share_of_atoms": 0.311, "formation_energy_eV_per_atom": -1.605, "structure_is_by_analogy": true}, {"formula": "LaCl3", "space_group": "P6_3/m", "share_of_atoms": 0.067, "formation_energy_eV_per_atom": -2.871, "structure_is_from": "the Materials Project"}], "energy_above_that_mixture_meV_per_atom": 35}, "notes_on_the_results": {"notes": ["DFT reaches this structure both by itself and after a learned potential has taken the relaxation's first steps. No distortion of lower symmetry was looked for, except any that an order of spins or orbitals brings, so the crystal may be unstable against one.", "With a gap as narrow as this crystal's, r²SCAN+rVV10 can put the wrong valley lowest, as it does in Ge.", "Through its 6 Br, La1 shares edges with 6 La. Through its 5 Br and 1 Cl, La2 shares edges with 6 La, and corners with 3 La (La–Cl/Br–La 176 to 180°).", "The relaxed crystal is itself among the listed phases, one from OQMD.", "No lower state came from starting with parallel or opposed spins.", "The band gap is indirect, from Γ to the zone-boundary point k = (0.5, 0, 0.5). The least direct gap lies at Γ. Here k is in the reciprocal axes of the conventional cell.", "In r²SCAN+rVV10, a gap as narrow as this crystal's is often half the real one, or less."], "on_the_method": {"known_error": "On compounds with a large volume per atom in our tests, it missed measured formation enthalpies by 0.06 eV per atom and volumes by 1.7% on average. Its competing phases and elements may have used any of our builds. Put on one zero, their energies agreed within 0.13 meV per atom in nine of ten, but about one magnetic run in fifty ended in another state."}}, "run_times": {"relaxation_and_ground_state": ["The learned potential PET-MAD, first guess at the structure, which DFT may not use (20 atoms): 17 s on 4 vCPUs (AMD EPYC).", "r²SCAN+rVV10 single point, 8 runs: from 8 s (20 atoms, 4×4×4 k-mesh) to 18 s (40 atoms, 16 k-points, spin-polarised, light settings) on 16 vCPUs (Intel Xeon), summing to 1.7 min.", "r²SCAN+rVV10 single point, 2 runs (20 atoms, light settings): 13 s (3×3×3 k-mesh) and 16 s (32 k-points) on 4 vCPUs (Intel Xeon).", "r²SCAN+rVV10 relaxation, 2 runs (20 atoms, 3×3×3 k-mesh): 12 s (5 steps) and 21 s (8 steps) on 16 vCPUs (Intel Xeon).", "r²SCAN+rVV10 single point with band energies, 2 runs (20 atoms, 54 k-points): 16 s (bands at 40 k-points) and 18 s (bands at 13 k-points) on 16 vCPUs (Intel Xeon).", "Together these used 49 vCPU-minutes."]}}